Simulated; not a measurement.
{"series": "Ions by the loss of NH2 from MoOₙ(NH2), in the gas", "what_changes": "the number of O ligands, n", "about": "These values are gathered from the members' own records, and the series may have further members that aren't given here. A pair of members is compared in the methods that have both. The methods disagree on it if two put it in opposite orders, each by more than any stated margin, and it's otherwise too close to tell if one is within that margin. Signs are counted likewise. A percentage is null where the mean size is within the margin. Agreement between methods doesn't show that they're right.", "quantities": [{"quantity": "the threshold at 0 K of dissociative attachment, with the electron on what is lost, in eV", "methods_and_checks": ["A threshold is the least energy that an electron has to bring for the parts at rest, with no barrier or resonance calculated, and a negative one means that the step gives out energy. Single points in PySCF, in a triple-zeta basis with diffuse functions (quadruple zeta for CCSD(T)), on ωB97X-D3(BJ) structures, with a shared spin–orbit shift and, unless the value is vertical, zero-point energy. A member may never have been made. Each ion has the lowest form that any start reached. Other isomers weren't searched for, and may lie lower. Thresholds of attachment aren't checked against measurements."], "members": [{"member": "e⁻ + Mo(NH2) → Mo + NH2⁻", "note": "Mo(NH2) keeps 1 imaginary mode, of up to 197i cm⁻¹, which pushing the atoms that way didn't remove.", "ωB97M-V": 2.09, "PBE0-D3(BJ)": 2.1, "r²SCAN-D4": 2.06, "B2GP-PLYP-D3(BJ)": 2.12, "CCSD(T)": 1.97}, {"member": "e⁻ + MoO(NH2) → MoO + NH2⁻", "ωB97M-V": 3.34, "PBE0-D3(BJ)": 3.37, "r²SCAN-D4": 3.36, "B2GP-PLYP-D3(BJ)": 3.43, "CCSD(T)": 3.33}, {"member": "e⁻ + MoO2(NH2) → MoO2 + NH2⁻", "ωB97M-V": 3.52, "PBE0-D3(BJ)": 3.59, "r²SCAN-D4": 3.59, "B2GP-PLYP-D3(BJ)": 3.58, "CCSD(T)": 3.54}], "agreement": {"margin": 0.05, "all methods": {"on_each_member's_sign": {"agree": 3, "disagree": 0}, "on_each_pair's_order": {"agree": 3, "disagree": 0}}, "PBE0-D3(BJ) against ωB97M-V": {"on_each_member's_sign": {"agree": 3, "disagree": 0}, "on_each_pair's_order": {"agree": 3, "disagree": 0}, "mean_difference": 0.0367, "mean_absolute_difference_as_percent_of_the_mean_size": 1.2, "mean_absolute_difference_in_changes_between_members_as_percent_of_their_mean_size": 4.2}, "r²SCAN-D4 against ωB97M-V": {"on_each_member's_sign": {"agree": 3, "disagree": 0}, "on_each_pair's_order": {"agree": 3, "disagree": 0}, "mean_difference": 0.02, "mean_absolute_difference_as_percent_of_the_mean_size": 1.3, "mean_absolute_difference_in_changes_between_members_as_percent_of_their_mean_size": 7.0}, "B2GP-PLYP-D3(BJ) against ωB97M-V": {"on_each_member's_sign": {"agree": 3, "disagree": 0}, "on_each_pair's_order": {"agree": 3, "disagree": 0}, "mean_difference": 0.06, "mean_absolute_difference_as_percent_of_the_mean_size": 2.0, "mean_absolute_difference_in_changes_between_members_as_percent_of_their_mean_size": 4.2}, "CCSD(T) against ωB97M-V": {"on_each_member's_sign": {"agree": 3, "disagree": 0}, "on_each_pair's_order": {"agree": 3, "disagree": 0}, "mean_difference": -0.0367, "mean_absolute_difference_as_percent_of_the_mean_size": 1.7, "mean_absolute_difference_in_changes_between_members_as_percent_of_their_mean_size": 9.8}}}, {"quantity": "the threshold at 0 K of dissociative ionisation, in eV", "methods_and_checks": ["A threshold is the least energy that an electron has to bring for the parts at rest, with no barrier or resonance calculated, and a negative one means that the step gives out energy. Single points in PySCF, in a triple-zeta basis with diffuse functions (quadruple zeta for CCSD(T)), on ωB97X-D3(BJ) structures, with a shared spin–orbit shift and, unless the value is vertical, zero-point energy. A member may never have been made. Each ion has the lowest form that any start reached. Other isomers weren't searched for, and may lie lower. The check that follows covers only the members that are marked as within it. On 16 measured thresholds of dissociative ionisation (of halomethanes, three hydrides and three carbonyls), ωB97M-V is off by a mean of 0.25 eV (2.1%), which passes the limit of 3% that was set beforehand, as do its trends."], "members": [{"member": "e⁻ + Mo(NH2) → Mo⁺ + NH2 + 2 e⁻", "note": "Mo(NH2) keeps 1 imaginary mode, of up to 197i cm⁻¹, which pushing the atoms that way didn't remove.", "ωB97M-V": 9.67, "PBE0-D3(BJ)": 9.83, "r²SCAN-D4": 10.07, "B2GP-PLYP-D3(BJ)": 9.74, "CCSD(T)": 9.78}, {"member": "e⁻ + MoO(NH2) → MoO⁺ + NH2 + 2 e⁻", "note": "The methods disagree on the spin of MoO⁺: the doublet is lower in ωB97M-V, by up to 0.10 eV. The relaxed MoO⁺ is taken as the quartet in every method.", "ωB97M-V": 11.55, "PBE0-D3(BJ)": 11.54, "r²SCAN-D4": 11.56, "B2GP-PLYP-D3(BJ)": 11.46, "CCSD(T)": 11.46}, {"member": "e⁻ + MoO2(NH2) → MoO2⁺ + NH2 + 2 e⁻", "note": "In the reference determinant of B2GP-PLYP-D3(BJ), MoO2⁺ is a mixture of spins (⟨S²⟩ is 0.91, against 0.75 for a pure doublet), which makes B2GP-PLYP-D3(BJ) less sure.", "ωB97M-V": 12.82, "PBE0-D3(BJ)": 12.81, "r²SCAN-D4": 12.77, "B2GP-PLYP-D3(BJ)": 12.83, "CCSD(T)": 12.72}], "agreement": {"margin": 0.05, "all methods": {"on_each_member's_sign": {"agree": 3, "disagree": 0}, "on_each_pair's_order": {"agree": 3, "disagree": 0}}, "PBE0-D3(BJ) against ωB97M-V": {"on_each_member's_sign": {"agree": 3, "disagree": 0}, "on_each_pair's_order": {"agree": 3, "disagree": 0}, "mean_difference": 0.0467, "mean_absolute_difference_as_percent_of_the_mean_size": 0.5, "mean_absolute_difference_in_changes_between_members_as_percent_of_their_mean_size": 5.4}, "r²SCAN-D4 against ωB97M-V": {"on_each_member's_sign": {"agree": 3, "disagree": 0}, "on_each_pair's_order": {"agree": 3, "disagree": 0}, "mean_difference": 0.12, "mean_absolute_difference_as_percent_of_the_mean_size": 1.4, "mean_absolute_difference_in_changes_between_members_as_percent_of_their_mean_size": 14.3}, "B2GP-PLYP-D3(BJ) against ωB97M-V": {"on_each_member's_sign": {"agree": 3, "disagree": 0}, "on_each_pair's_order": {"agree": 3, "disagree": 0}, "mean_difference": -0.00333, "mean_absolute_difference_as_percent_of_the_mean_size": 0.5, "mean_absolute_difference_in_changes_between_members_as_percent_of_their_mean_size": 5.1}, "CCSD(T) against ωB97M-V": {"on_each_member's_sign": {"agree": 3, "disagree": 0}, "on_each_pair's_order": {"agree": 3, "disagree": 0}, "mean_difference": -0.0267, "mean_absolute_difference_as_percent_of_the_mean_size": 0.9, "mean_absolute_difference_in_changes_between_members_as_percent_of_their_mean_size": 6.7}}}, {"quantity": "the threshold at 0 K of dissociative attachment, with the electron on what remains, in eV", "methods_and_checks": ["A threshold is the least energy that an electron has to bring for the parts at rest, with no barrier or resonance calculated, and a negative one means that the step gives out energy. Single points in PySCF, in a triple-zeta basis with diffuse functions (quadruple zeta for CCSD(T)), on ωB97X-D3(BJ) structures, with a shared spin–orbit shift and, unless the value is vertical, zero-point energy. A member may never have been made. Each ion has the lowest form that any start reached. Other isomers weren't searched for, and may lie lower. Thresholds of attachment aren't checked against measurements."], "members": [{"member": "e⁻ + Mo(NH2) → Mo⁻ + NH2", "note": "Mo(NH2) keeps 1 imaginary mode, of up to 197i cm⁻¹, which pushing the atoms that way didn't remove.", "ωB97M-V": 2.14, "PBE0-D3(BJ)": 2.29, "r²SCAN-D4": 2.27, "B2GP-PLYP-D3(BJ)": 2.2, "CCSD(T)": 1.99}, {"member": "e⁻ + MoO(NH2) → MoO⁻ + NH2", "note": "The methods disagree on the spin of MoO⁻: the sextet is lower in PBE0-D3(BJ) and r²SCAN-D4, by up to 0.23 eV. The relaxed MoO⁻ is taken as the quartet in every method.", "ωB97M-V": 2.83, "PBE0-D3(BJ)": 2.99, "r²SCAN-D4": 3.01, "B2GP-PLYP-D3(BJ)": 3.02, "CCSD(T)": 2.81}, {"member": "e⁻ + MoO2(NH2) → MoO2⁻ + NH2", "ωB97M-V": 2.1, "PBE0-D3(BJ)": 2.07, "r²SCAN-D4": 2.15, "B2GP-PLYP-D3(BJ)": 2.36, "CCSD(T)": 2.19}], "agreement": {"margin": 0.05, "all methods": {"on_each_member's_sign": {"agree": 3, "disagree": 0}, "on_each_pair's_order": {"agree": 2, "disagree": 1}}, "PBE0-D3(BJ) against ωB97M-V": {"on_each_member's_sign": {"agree": 3, "disagree": 0}, "on_each_pair's_order": {"agree": 2, "disagree": 0, "too_close_to_tell": 1}, "mean_difference": 0.0933, "mean_absolute_difference_as_percent_of_the_mean_size": 4.8, "mean_absolute_difference_in_changes_between_members_as_percent_of_their_mean_size": 26.0}, "r²SCAN-D4 against ωB97M-V": {"on_each_member's_sign": {"agree": 3, "disagree": 0}, "on_each_pair's_order": {"agree": 2, "disagree": 0, "too_close_to_tell": 1}, "mean_difference": 0.12, "mean_absolute_difference_as_percent_of_the_mean_size": 5.1, "mean_absolute_difference_in_changes_between_members_as_percent_of_their_mean_size": 17.8}, "B2GP-PLYP-D3(BJ) against ωB97M-V": {"on_each_member's_sign": {"agree": 3, "disagree": 0}, "on_each_pair's_order": {"agree": 2, "disagree": 0, "too_close_to_tell": 1}, "mean_difference": 0.17, "mean_absolute_difference_as_percent_of_the_mean_size": 7.2, "mean_absolute_difference_in_changes_between_members_as_percent_of_their_mean_size": 27.4}, "CCSD(T) against ωB97M-V": {"on_each_member's_sign": {"agree": 3, "disagree": 0}, "on_each_pair's_order": {"agree": 2, "disagree": 0, "too_close_to_tell": 1}, "mean_difference": -0.0267, "mean_absolute_difference_as_percent_of_the_mean_size": 3.7, "mean_absolute_difference_in_changes_between_members_as_percent_of_their_mean_size": 32.9}}}]}